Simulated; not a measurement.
{"formula": "La4Mn5Si4O22", "space_group": "C2/m", "property": "Bader charges", "method": {"name": "r²SCAN+U (U = 1.7 eV on Mn), with Bader's analysis of the density", "program": "our DFT code", "known_error": "In our tests on over 100 crystals, our DFT code's and VASP's mean charges of an element differed by 0.01 e in the median, and by about 0.3 e at most, in perchlorates, where our DFT code's match a calculation with all the electrons."}, "notes": ["Sites are numbered by element in the order of the structure's list, and are given only where an element's atoms differ by 0.05 e or more.", "A Bader charge is not an oxidation state: in a salt it's usually smaller, and in an alloy it also counts how the atoms share the space.", "Our own script averages the atoms' charges, and gives any maximum of the density on a bond between two like atoms of a non-metal or metalloid to those atoms.", "The remaining notes are on the crystal's structure and ground state.", "In our tests on oxides of divalent Mn or Ni, the gap in r²SCAN with a U was mostly too narrow, by up to 1.8 eV.", "r²SCAN+U can choose the wrong magnetic order, or give one to a crystal that really has none."], "values": {"mean_charges_e": {"La": 2.26, "Mn": 1.85, "Si": 3.32, "O": -1.44}, "charges_of_unlike_sites_e": {"Mn1": 1.59, "Mn2": 2.02, "Mn3": 1.82, "O1": -1.59, "O2": -1.13, "O3": -1.7, "O4": -1.59, "O5": -1.16, "O6": -1.47, "O7": -1.59, "O8": -1.25}, "mean_basin_volumes_Å3": {"La": 17.9, "Mn": 7.8, "Si": 2.8, "O": 13.5}}, "structure": {"cell": {"a": 14.077, "b": 5.585, "c": 11.708, "beta": 114.3}, "sites": [["La", "4i", 0.2621, 0, 0.2392], ["La", "4i", 0.448, 0, 0.7521], ["Mn", "2a", 0, 0, 0], ["Mn", "4h", 0, 0.2478, 0.5], ["Mn", "4i", 0.2314, 0, 0.499], ["Si", "4i", 0.087, 0, 0.7626], ["Si", "4i", 0.3344, 0, 0.9502], ["O", "4i", 0.0027, 0, 0.82], ["O", "4i", 0.0824, 0, 0.4858], ["O", "4i", 0.2076, 0, 0.8651], ["O", "4i", 0.3637, 0, 0.0973], ["O", "4i", 0.4139, 0, 0.5121], ["O", "8j", 0.074, 0.2453, 0.6795], ["O", "8j", 0.1219, 0.2692, 0.0984], ["O", "8j", 0.2104, 0.2521, 0.3768]], "relaxed_in": "r²SCAN+U (U = 1.7 eV on Mn)", "starting_structure": "a calculated one from the Materials Project"}, "ground_state": {"method": "r²SCAN+U", "program": "our DFT code", "energy_above_hull_meV_per_atom": 0, "magnetic_order": "antiferromagnetic"}, "run_times": {"this_property": ["Our DFT code, r²SCAN+U single point with Bader charges (70 atoms, 60 k-points, spin-polarised): 4.3 min on 16 vCPUs (AMD EPYC)."]}}